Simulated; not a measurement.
{"formula": "Sc2O3", "space_group": "Ia-3", "property": "point defect", "of": {"defect": "interstitial Ru"}, "method": {"name": "r²SCAN supercell at one k-point, searched from several starting structures in PBEsol, relaxed in VASP, given its energies by single points in our DFT code, corrected for its size, and set against HSE06's band edges, with VASP's changes of energy in a larger supercell of 160 atoms", "program": "VASP 6.6.1 for the supercells' structures, with our DFT code for their energies, our DFT code for the band edges and the permittivity, and pydefect 0.10.1 for the correction", "known_error": "Twenty-nine levels of Ti to Cu, nearly all in tetrahedral semiconductors, were 0.2 eV from measured ones on average, but both in gaps of over 3.5 eV were 0.8 too high; formation energies were 0.5 eV off for Schottky and Frenkel pairs, nearly all in halides, and a like calculation of neutral oxygen vacancies was 0.8 eV off; those tests had no larger supercell and no 4d or 5d guest. All those tests but the oxygen vacancies' had VASP's energies for the supercells, and not our DFT code's. The cells weren't relaxed again in our DFT code, which would usually change the energies only slightly. A capture's relaxation and emission peak are more sensitive to that."}, "notes": ["The remaining notes are on the crystal's structure and ground state.", "The gap in r²SCAN is typically 20 to 30% too narrow, by our tests."], "caution": "Some of these results are doubtful; see the notes after them.", "structure": {"cell": {"a": 9.836}, "sites": [["Sc", "8a", 0, 0, 0], ["Sc", "24d", 0.2859, 0, 0.25], ["O", "48e", 0.0955, 0.1415, 0.6312]], "relaxed_in": "r²SCAN", "starting_structure": "a measured one from the Crystallography Open Database"}, "values": {"host_band_gap_eV": 5.7, "stable_charges": [4, 3, 2, 1, 0], "further_charges_may_be_stable": true, "transition_levels": [{"charges": "+4/+3", "above_valence_band_eV": 0.65, "below_conduction_band_eV": 5.05}, {"charges": "+3/+2", "above_valence_band_eV": 1.53, "below_conduction_band_eV": 4.16}, {"charges": "+2/+1", "above_valence_band_eV": 3.9, "below_conduction_band_eV": 1.79}, {"charges": "+1/0", "above_valence_band_eV": 4.41, "below_conduction_band_eV": 1.29}], "formation_energy_with_fermi_level_at_valence_band_top_eV": {"+4": -4.4, "+3": -3.75, "+2": -2.22, "+1": 1.68, "0": 6.09}, "formation_energy_with_fermi_level_in_mid_gap_eV": 3.47, "growth_for_these_energies": {"favours_the_defect": "most", "chemical_potentials_from_elements_at_0_K_eV": {"Ru": 0.0}, "in_equilibrium_with": ["elemental Ru"]}, "unpaired_electrons": {"+4": 2, "+3": 1, "+2": 0, "+1": 1, "0": 0}, "capture_of_a_carrier": {"charge_before": 1, "captures": "hole", "zero_phonon_line_eV": 3.9, "relaxation_energy_eV": 1.38, "mean_phonon_energy_meV": 64, "huang_rhys_factor": null, "classical_barrier_to_nonradiative_capture_eV": null, "emission_peak_if_radiative_eV": 2.52, "emission_width_at_300_K_eV": 0.76}}, "ground_state": {"method": "r²SCAN", "program": "our DFT code", "energy_above_hull_meV_per_atom": 0, "magnetic_order": "none"}, "notes_on_the_results": {"notes": ["Charges from +4 to 0 were calculated, in a supercell of 80 atoms whose images lie 9.8 Å apart. There, at one mean-value k-point, away from Γ, VASP relaxed 17 defect structures with PBEsol, and then, with r²SCAN, the best at each charge that the defect held. A relaxation stops, often at its first step in the second functional, once it is predicted to gain under 4 meV more in the first or 8 meV in the second, and that gain is counted. One that runs out of steps may have up to 50 meV left. The size correction (after Kumagai and Oba) uses a static permittivity of 15.6.", "Aligned by the mean electrostatic potential, HSE06's valence-band top lies 0.68 eV below r²SCAN's, and its conduction-band bottom 0.57 eV above r²SCAN's, whose gap is 4.45 eV with the supercell's settings. Unless it is said below, a deep level stays put while those edges move, so its depth changes by that edge's shift.", "The formation energies and levels are from single points in our DFT code with r²SCAN, at the same k-point, on the structures that VASP relaxed: the perfect cell's and the defect's at charges of +4, +3, +2, +1 and 0. The elements' energies are our DFT code's too, as the chemical potentials are. The structures, the spins, the orbitals that decide which states count, the changes in the larger supercell and the relaxation that follows a capture are VASP's. So are r²SCAN's own gap and band edges above, and the energy by which the perfect crystal traps a carrier, which therefore compares only roughly with the energies here.", "With r²SCAN, VASP also relaxed the states that are stable or nearly so in a larger supercell, of 160 atoms whose images lie 13.9 Å apart, and corrected them likewise. That changed their energies by +0.15 eV at +4, +0.05 eV at +3, −0.01 eV at +2, −0.01 eV at +1 and −0.03 eV at 0. The results include those changes, while the structures, the relaxation that follows a capture and any other state's energy are the first cell's. Counting from the valence-band top, the first cell alone gave (+4/+3) at 0.75 eV; (+3/+2) at 1.59 eV; (+2/+1) at 3.91 eV; (+1/0) at 4.43 eV. A still larger cell might move (+4/+3) by up to as much again, either way.", "At a charge of +2, it has 6 O at 2.11 Å. At a charge of +1, with one unpaired electron and 75% of the atoms' spin on one Ru, it has 6 O at 2.13 to 2.33 Å. At a charge of +3, with one unpaired electron and 81% of the atoms' spin on one Ru, it has 6 O at 2.06 Å. At a charge of +4, with two unpaired electrons and 70% of the atoms' spin on one Ru, it has 6 O at 1.97 to 2.03 Å. At a charge of 0, it has 5 O at 2.12 to 2.51 Å and 4 Sc at 2.56 Å.", "At a charge of +1 the defect can capture a hole from the valence-band top, which frees 3.90 eV. The atoms then move, by 1.9 amu^½ Å in mass-weighted distance, and give 1.38 eV to phonons, so the emission peaks at 2.52 eV. Of that relaxation, 0.33 eV is the correction for the cell's size, mostly for the ions' polarisation beyond it. The motion and its forces are only those within the cell. By the forces that set off that motion, the phonons' mean energy is 64 meV. That makes the band 0.70 eV wide at half its height in the cold, and 0.76 eV at 300 K. The classical barrier to capture and the Huang–Rhys factor are too sensitive to the small forces that were left on the initial structure to be given. Any error in HSE06's gap passes into these energies. Stiff modes rule the phonons' mean energy, so a Huang–Rhys factor made from it would be a lower bound. This isn't the light of a transition within Ru's own d or f shells, which wasn't calculated. The hole is taken from its band's edge, though by this method it first traps itself in this crystal, by 0.44 eV, which would lower the zero-phonon line by as much. In our tests in GaN, this method's emission peaks were 0.15 to 0.9 eV too low.", "Where Ru has a partly filled d or f shell, its levels are less sure, since r²SCAN misplaces such a shell. No run was made at a negative charge, since the search stops where PBEsol shows no level of the defect's own for more electrons, so such a state isn't ruled out.", "With the Fermi level less than 1.25 eV above the valence-band top its energy is below zero, so it would form until it had pushed the Fermi level back.", "The size correction reaches 2.8 eV in the first supercell, so the energy at a charge of +4 and +3 is less sure. The level (+4/+3) lies inside r²SCAN's own valence band, and would leave the gap if it moved with that edge to HSE06's. By this method, the last hole at a charge of +4 is bound hardly more deeply, if at all, than one that traps itself in the perfect crystal, which gains 0.44 eV with its self-interaction avoided. So it may belong or pass to the host, and that charge may not be stable. No charge more positive than +4 was calculated, though it may reach one, so a level may be missing, and the formation energy too high. Each charge's spin was chosen at a k-point that splits degenerate levels, and in PBEsol unless another came close there, so a higher one may be the true one. Only its likeliest places were calculated, so a lower one may have been missed. Only the nearest neighbours are listed, so longer bonds may be left out. HSE06 often makes so wide a gap too narrow, by a few tenths of an eV or, in the widest, by over 2 eV, so levels may lie further from one edge or both than is given, and one just inside the true gap may be missed. The edges' error also passes into the formation energies of charged states, and of those with a shallow or localised carrier.", "The functionals r²SCAN, HSE06 and DD-RSH-CAM agree that this defect can turn positive (a donor level), and that it is stable at a charge of +4, +3, +2, +1 and 0. A level counts here however deep it is, and needn't dope the crystal. Further charges may be stable in each. Of the levels that can be compared, (+4/+3) differs most: r²SCAN, HSE06 and DD-RSH-CAM put it 11%, 8% and 15% of the way up their gaps, and differ by 7% of the gap. These results aren't independent: each hybrid starts from r²SCAN's structures and spins and tries no other charge, and r²SCAN takes HSE06's band edges. The programs differ too, since r²SCAN's energies are our DFT code's and a hybrid's are VASP's, which can account for part of any disagreement. In r²SCAN, the two programs put this defect's levels up to 0.08 eV apart, or 1.4% of the gap.", "The remaining notes are on the crystal's structure and ground state.", "Only estimates put some other structures of this formula higher, so one may still be lower. They rest partly on a stored DFT result in ABINIT's r²SCAN, shifted by a fit to the scale of our DFT code's r²SCAN, and partly on a structure that a learned potential relaxed, and DFT didn't."]}, "run_times": {"this_property": ["Our DFT code, r²SCAN single point, 7 runs: from 9 s (40 atoms, 3×3×3 k-mesh) to 1.7 min (81 atoms, 1 k-point, spin-polarised, charged cell) on 4 vCPUs, summing to 6.8 min.", "Our DFT code, HSE06 single point with band energies (40 atoms, 3×3×3 k-mesh, bands at 3 k-points): 2.1 min on 16 vCPUs (AMD EPYC).", "Our DFT code, r²SCAN single point with band energies (40 atoms, 4×4×4 k-mesh, bands at 4 k-points): 6 s on 16 vCPUs (AMD EPYC).", "Our DFT code, r²SCAN DFPT Γ-point phonons, permittivity and Born charges with their ground state (40 atoms, 3×3×3 k-mesh, further k-points of its own for the field's response): 77 s on 16 vCPUs (AMD EPYC).", "pydefect, finite-size charge corrections, 24 runs: 2 to 3 s each on 4 vCPUs, summing to 54 s.", "Its runs, timed or not, include those on the perfect crystal, and any on an element, but not those behind its hull of competing phases."]}}